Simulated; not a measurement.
{"formula": "Co3(BO3)(PO4)", "space_group": "Cm", "property": "electric field gradients and quadrupole couplings", "method": {"name": "r²SCAN+U (U = 2.3 eV on Co)", "program": "dft", "known_error": "In our tests on 74 crystals, none a known magnet or with a U, 83 quadrupole couplings lay typically 10% from the measured ones, but small ones can be far off, and in four salts with nearly degenerate d orbitals Fe's Mössbauer splittings were mostly 1.6 to 3 times too large."}, "notes": ["The gradients are for atoms at rest. Vzz is the tensor's principal value of largest size. A coupling is the size of eQVzz/h, for the isotope's tabulated quadrupole moment Q (Stone, IAEA, INDC(NDS)-0833, 2021). A site's number counts its element's sites in the structure's order.", "The gradients are those of the magnetic state, whose order, uneven filling of the orbitals or slight distortion can give a site a gradient or an asymmetry that the structure's symmetry forbids. Where it makes a site's atoms differ, the largest is given. An NQR line leaves out the hyperfine field of that order, which would split it.", "The remaining notes are on the crystal's structure and ground state.", "In our tests on oxides, the gap in r²SCAN with a U missed measured ones by 0.5 eV on average, and was about as often too wide as too narrow.", "r²SCAN+U can choose the wrong magnetic order, or give one to a crystal that really has none."], "caution": "Some of these results are doubtful; see the notes after them.", "values": {"sites": {"Co1": {"Vzz_1e21_V_per_m2": -7.98, "asymmetry": 0.93, "isotope": "59Co", "quadrupole_coupling_size_MHz": 81.1, "highest_NQR_line_MHz": 15.7}, "Co2": {"Vzz_1e21_V_per_m2": 8.36, "asymmetry": 0.71, "isotope": "59Co", "quadrupole_coupling_size_MHz": 84.9, "highest_NQR_line_MHz": 17.2}, "Co3": {"Vzz_1e21_V_per_m2": -8.94, "asymmetry": 0.22, "isotope": "59Co", "quadrupole_coupling_size_MHz": 90.8, "highest_NQR_line_MHz": 19.4}, "B": {"Vzz_1e21_V_per_m2": 2.65, "asymmetry": 0.08, "Vzz_axis": "along b", "isotope": "11B", "quadrupole_coupling_size_MHz": 2.6, "highest_NQR_line_MHz": 1.3}, "P1": {"Vzz_1e21_V_per_m2": -0.76, "asymmetry": 0.56}, "P2": {"Vzz_1e21_V_per_m2": -0.53, "asymmetry": 0.03}, "O1": {"Vzz_1e21_V_per_m2": 8.68, "asymmetry": 0.54, "isotope": "17O", "quadrupole_coupling_size_MHz": 5.37, "highest_NQR_line_MHz": 1.53}, "O2": {"Vzz_1e21_V_per_m2": 8.74, "asymmetry": 0.53, "isotope": "17O", "quadrupole_coupling_size_MHz": 5.41, "highest_NQR_line_MHz": 1.55}, "O3": {"Vzz_1e21_V_per_m2": 8.6, "asymmetry": 0.98, "isotope": "17O", "quadrupole_coupling_size_MHz": 5.32, "highest_NQR_line_MHz": 1.41}, "O4": {"Vzz_1e21_V_per_m2": 9.26, "asymmetry": 0.59, "isotope": "17O", "quadrupole_coupling_size_MHz": 5.73, "highest_NQR_line_MHz": 1.62}, "O5": {"Vzz_1e21_V_per_m2": 8.85, "asymmetry": 0.6, "isotope": "17O", "quadrupole_coupling_size_MHz": 5.48, "highest_NQR_line_MHz": 1.55}, "O6": {"Vzz_1e21_V_per_m2": 5.3, "asymmetry": 0.57, "isotope": "17O", "quadrupole_coupling_size_MHz": 3.28, "highest_NQR_line_MHz": 0.932}, "O7": {"Vzz_1e21_V_per_m2": 9.09, "asymmetry": 0.67, "isotope": "17O", "quadrupole_coupling_size_MHz": 5.63, "highest_NQR_line_MHz": 1.57}, "O8": {"Vzz_1e21_V_per_m2": 5.08, "asymmetry": 0.76, "isotope": "17O", "quadrupole_coupling_size_MHz": 3.14, "highest_NQR_line_MHz": 0.865}, "O9": {"Vzz_1e21_V_per_m2": 5.17, "asymmetry": 0.47, "isotope": "17O", "quadrupole_coupling_size_MHz": 3.2, "highest_NQR_line_MHz": 0.923}}}, "structure": {"cell": {"a": 9.823, "b": 12.694, "c": 4.899, "beta": 119.7}, "sites": [["Co", "4b", 0, 0.1106, 0], ["Co", "4b", 0.0176, 0.3578, 0.0544], ["Co", "4b", 0.1921, 0.2457, 0.693], ["B", "4b", 0.3593, 0.2829, 0.3561], ["P", "2a", 0.1898, 0, 0.693], ["P", "2a", 0.6527, 0, 0.7145], ["O", "2a", 0.044, 0, 0.7344], ["O", "2a", 0.1403, 0, 0.3417], ["O", "2a", 0.5669, 0, 0.9072], ["O", "2a", 0.8315, 0, 0.9358], ["O", "4b", 0.1061, 0.4002, 0.5111], ["O", "4b", 0.209, 0.2797, 0.1096], ["O", "4b", 0.2864, 0.0997, 0.8502], ["O", "4b", 0.3888, 0.2781, 0.6622], ["O", "4b", 0.4845, 0.2858, 0.3001]], "relaxed_in": "r²SCAN+U (U = 2.3 eV on Co)", "starting_structure": "a measured one from the Crystallography Open Database"}, "ground_state": {"method": "r²SCAN+U", "program": "dft", "energy_above_hull_meV_per_atom": 5, "magnetic_order": "antiferromagnetic"}, "notes_on_the_results": {"notes": ["Among the atoms of B, Vzz lies along 2 different directions.", "By Löwdin's projections, B's p orbital along the axis of Vzz holds 0.53 electrons, and the two across it 0.64 each on average. These counts move charge from anions to cations, so they compare only between sites with like neighbours, and to about 0.03 electron. In our tests an imbalance of under 0.2 electron followed the gradient poorly.", "Where the asymmetry is near 1, Vzz's sign and axis say little.", "The remaining notes are on the crystal's structure and ground state.", "The electrons with a U may settle in several states, and this is the lowest that a search found in this cell."]}, "run_times": {"this_property": ["r²SCAN+U single point with electric field gradients (48 atoms, 84 k-points, spin-polarised): 1.9 min on 16 vCPUs (AMD EPYC).", "r²SCAN+U single point (48 atoms, 84 k-points, spin-polarised): 1.7 min on 16 vCPUs (AMD EPYC).", "Together these used 58 vCPU-minutes."]}}